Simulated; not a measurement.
{"material": "amorphous La₀.₈Dy₀.₂O₁.₅ on GaN", "family": "amorphous insulators on GaN and silicon carbide", "design": {"channel": "GaN", "host": "La", "guest": "Dy", "share": 0.2, "nitrogen": 0}, "what": "band alignment of amorphous La₀.₈Dy₀.₂O₁.₅ on GaN(0001)", "method": "The line-up is the mean of 10 stacks in r²SCAN, and the insulator's edges are the median of 6 vibrating cells in dielectric-dependent PBE0. All were quenched with the learned potential PET-MAD. The channel's edges are HSE06's, with spin–orbit coupling. The code is our DFT code, but for the channel's lattice and spin–orbit shift and the permittivity, which are VASP's. The interfaces are abrupt, with no interlayer. A stack has a gap if r²SCAN gives it over 0.3 eV at its one k-point. The others are averaged in, and the barriers are unsound if they are the majority. The optical permittivity is from r²SCAN in VASP.", "check_against_measurements": {"summary": "Barriers for holes were compared with 18 photoemission values from three groups, mostly of simple oxides on GaN. A change of insulator within one group's values was 0.63 eV off, against 1.03 eV for predicting no change, but among the metal oxides alone it was hardly better than predicting no change. Barriers for electrons failed the same check (1.6 eV off, no better than no change), and oxynitrides, the interface's own dipole and the other properties are unchecked.", "properties": {"barrier for holes": {"bar": "missed, with an error in a change of 0.63 eV, where 0.5 was allowed and predicting no change gives 1.03", "least_change_taken_as_resolved": "0.65 eV"}}, "failed": {"barrier for electrons": "an error in a change of 1.63 eV, against a bar of 0.50 and 1.60 for predicting no change"}}, "known_limit": "Against 12 measured cases on GaN and SiC, ten of this method's conduction edges were within about 0.8 eV, as often high as low. MgO's was about 3 eV too low, and that of an oxide of Al and Ti 1.5 eV too high. So a change in the barrier for electrons between insulators was no better than predicting none. Where our DFT code holds a lanthanide's 4f shell in the core, it uses pslibrary's PAW files with an added f projector. That projector was set by agreement with VASP, so a repeat in VASP isn't wholly independent.", "caveats": ["The learned potential treated Dy as Y. DFT has Dy with its 4f shell in the core, so the edges leave out any 4f levels.", "By our own rule, a cell is partly crystallised if its cations' strongest Bragg peak is over half a perfect crystal's. Glassy ones have 0.15 to 0.4 of it, and some lie between.", "The hybrid's gaps of these glasses can miss those of real films by about 2 eV either way. Silica's is 9.9 eV against a measured 8.9 (Afanas'ev and Stesmans, 2000), and MgO's barriers on GaN are 2.3 eV for holes and 0.1 for electrons, against a measured 1.2 and 2.8 (Supardan and colleagues, 2019)."], "against_photoemission": "This very pair wasn't compared. In the check's La₂O₃ on GaN, the barrier for holes is 0.97 eV below one group's measured value. This design may miss by another amount.", "percent_of_stacks_with_a_gap": 100.0, "channel_gap_ev": 3.154, "values": {"electron_barrier_ev": 1.836, "hole_barrier_ev": -0.002, "insulator_gap_ev": 4.989, "density_g_cm3": 6.527, "optical_permittivity": 4.232}, "standard_errors_of_sampling": {"electron_barrier_ev": 0.09, "hole_barrier_ev": 0.075, "insulator_gap_ev": 0.042, "density_g_cm3": 0.047, "optical_permittivity": 0.027}, "partly_crystallised_but_counted_with_the_rest": {"stacks": "1 of 10", "cells_of_the_glass": "3 of 6"}, "definitions": "The barrier for holes is the channel's valence edge less the insulator's, and that for electrons is the insulator's conduction edge less the channel's. By our own rule, the glass's valence edge passes over one filled level for every 20 anions, which in oxides usually puts it 0.2 to 0.7 eV under the highest, and with nitrogen can put it further. Its conduction edge passes over up to as many empty levels that are spread over fewer than ten atoms.", "run_times": ["r²SCAN and HSE06 on the channel's crystal in our DFT code (4 atoms): 11 s on 16 vCPUs (Intel Xeon).", "melt, quench and vibrations of the glass with PET-MAD, 6 runs (90 atoms): 1,246 to 1,771 s each on 4 vCPUs (AMD EPYC).", "r²SCAN relaxation of the glass in our DFT code, 6 runs (90 atoms): 284 to 1,079 s each on 16 vCPUs (Intel Xeon).", "levels of the glass in our DFT code, once with HSE06 and twice with dielectric-dependent PBE0, 6 runs (90 atoms): 351 to 621 s each on 16 vCPUs (Intel Xeon).", "melt and quench of the insulator on the channel with PET-MAD, 10 runs (277 atoms): 611 to 4,599 s each on 16 vCPUs (AMD EPYC, Intel Xeon).", "r²SCAN relaxation of the stack in our DFT code, 10 runs (367 atoms): 597 to 1,580 s each on 16 vCPUs (Intel Xeon)."]}